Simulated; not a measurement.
{"material": "amorphous Hf₇₅Si₉Zr₉Ta₇ oxide", "nominal_atomic_percent": {"Hf": 24.71, "O": 67.05, "Si": 2.97, "Ta": 2.31, "Zr": 2.97}, "how_its_cells_were_made": "The learned potential PET-MAD-S 1.6 cooled 6 melts of about 99 atoms (starting temperature 4200 to 4400 K) at 93 to 98 K/ps, with its pressure corrected to DFT's, to 45% of their starting temperature, and then to 300 K in a few ps. VASP, in r²SCAN+rVV10 without spin, then relaxed each glass's atoms and volume at 0 K. Springs kept the hot anions from pairing. So fast a quench leaves more disorder than a real glass has, and the composition may really crystallise or unmix.", "cell": "Number 1 of 6. One cell's values scatter about the glass's.", "atoms_in_the_cell": {"Hf": 25, "O": 67, "Si": 3, "Ta": 2, "Zr": 3}, "structure": {"method": "A learned potential's quench, last relaxed in r²SCAN+rVV10 by our DFT code.", "cubic_cell_side_angstrom": 10.815, "positions_angstrom": {"Hf": [[9.74, 7.06, 9.07], [9.24, 0.37, 7.17], [1.65, 6.85, 4.17], [4.52, 5.75, 5.44], [4.16, 8.05, 1.48], [6.36, 9.0, 5.93], [4.83, 0.98, 1.76], [8.11, 1.02, 3.96], [10.41, 7.55, 1.36], [4.75, 1.5, 5.2], [2.05, 2.17, 3.21], [7.48, 4.09, 4.55], [2.08, 3.19, 6.15], [6.43, 3.44, 10.76], [4.45, 4.39, 2.44], [3.11, 9.85, 4.58], [0.67, 9.14, 7.19], [4.6, 5.88, 9.75], [9.8, 3.33, 1.56], [6.19, 0.34, 8.4], [8.22, 0.72, 0.06], [7.1, 9.34, 2.16], [2.05, 5.82, 7.89], [7.59, 6.15, 1.46], [9.11, 7.22, 4.47]], "O": [[6.3, 1.31, 10.31], [8.71, 4.06, 6.11], [4.55, 10.37, 5.95], [0.66, 7.19, 7.82], [10.73, 6.25, 4.93], [2.44, 9.8, 8.13], [2.65, 5.08, 9.69], [1.09, 3.99, 7.76], [6.33, 4.86, 6.3], [3.03, 9.02, 0.08], [2.44, 1.88, 7.83], [2.81, 0.84, 1.64], [7.26, 10.69, 6.69], [1.81, 0.91, 9.97], [4.09, 3.45, 6.01], [0.36, 1.9, 2.13], [8.15, 0.42, 8.91], [10.22, 1.14, 10.64], [9.59, 5.28, 1.62], [2.41, 5.53, 5.94], [4.8, 2.88, 0.98], [4.19, 0.2, 9.22], [3.85, 5.95, 0.94], [2.66, 1.34, 5.16], [5.58, 4.75, 4.05], [8.03, 5.77, 3.68], [6.51, 5.5, 10.43], [9.25, 5.27, 8.42], [6.58, 2.18, 4.7], [3.11, 8.44, 3.16], [5.23, 9.8, 1.36], [5.16, 7.77, 10.31], [8.68, 2.89, 3.23], [3.38, 5.79, 3.69], [4.92, 3.78, 9.37], [2.38, 3.84, 1.98], [6.1, 7.48, 2.03], [4.16, 2.54, 3.37], [7.27, 3.52, 8.38], [0.43, 3.65, 10.71], [5.69, 9.19, 8.15], [7.91, 7.75, 5.93], [9.69, 8.91, 8.13], [8.33, 2.85, 0.37], [0.27, 9.29, 0.86], [1.21, 6.52, 2.15], [0.42, 6.66, 10.44], [9.6, 2.53, 8.06], [4.34, 5.41, 7.64], [8.61, 7.84, 2.47], [3.31, 7.36, 8.57], [7.05, 0.75, 2.06], [1.16, 3.39, 4.49], [5.44, 1.81, 7.25], [4.55, 0.14, 3.59], [7.09, 9.83, 4.17], [0.02, 8.34, 3.5], [4.93, 7.66, 5.45], [0.32, 0.34, 7.78], [1.91, 8.49, 5.58], [1.31, 10.64, 3.67], [9.24, 1.34, 5.5], [9.53, 10.6, 3.1], [6.54, 4.42, 1.8], [8.12, 9.68, 0.54], [8.75, 7.15, 10.81], [10.28, 9.72, 5.58]], "Si": [[10.7, 9.91, 3.98], [8.74, 3.91, 7.7], [2.69, 0.53, 8.67]], "Ta": [[5.48, 3.73, 7.54], [4.04, 8.91, 9.27]], "Zr": [[0.96, 0.28, 0.93], [1.67, 5.18, 0.62], [0.51, 2.37, 9.11]]}}, "density": {"method": "The volume that VASP's r²SCAN+rVV10 gave after the learned potential's quench.", "known_error": "It was 4% from the measured density (root mean square) in 45 oxide glasses and dense films.", "g_per_cm3": 8.21}, "thermal_conductivity": {"method": "Calculated by the harmonic theory of Allen and Feldman, in r²SCAN+rVV10 without spin, by our plane-wave PAW DFT code. That relaxed the cell's atoms again at its volume, to 0.003 eV/Å, and found its force constants by perturbation theory, at 500 eV and Γ. They were interpolated to 4×4×4 wavevectors, with the long-ranged forces of the Born charges. A mode's diffusivity sums its couplings to the others by the heat flux, and we gave that sum's delta function a Gaussian's standard deviation of 1.2 meV, which is four spacings of the lower half of the modes. The modes have Bose–Einstein statistics, and the structure is frozen at every temperature. Anharmonicity, the long free paths of sound waves, any electrons' heat and a film's interfaces are left out.", "known_error": "It usually reads low, and it failed its check on films. For about 55 bulk oxide glasses at room temperature, it gave a median 0.8 of the measured value, and 0.65 to 1.1 for eight in ten. About a quarter of those were measured as diffusivities, which we multiplied by our own heat capacities. For 19 oxide and nitride films the median was 0.8 too, but that range was 0.5 to 1.6, and it predicted the changes between one laboratory's films no better than assuming none. In–Zn and In–Ga–Zn oxides read 0.45 to 0.75, and no oxide of Hf or Zr could be checked. Other temperatures are nearly unchecked, and the cold values can be much lower still, as Si₃N₄'s was at 100 K.", "at_300_k_w_per_m_k": 0.749, "along_x_y_and_z_at_300_k_w_per_m_k": [0.74, 0.767, 0.74], "by_temperature_w_per_m_k": {"100 K": 0.372, "150 K": 0.511, "200 K": 0.616, "250 K": 0.693, "300 K": 0.749, "400 K": 0.82, "500 K": 0.86, "600 K": 0.885}}, "dielectric_response": {"method": "Perturbation theory in r²SCAN+rVV10 by our DFT code, on a shifted 2×2×2 mesh, with the ions' part from the harmonic modes at Γ. One soft mode can dominate that part in a cell.", "known_error": "These weren't themselves checked against measurements. In 356 oxide cells both constants were a median 2% above those of a method in VASP, whose static constant erred by about 25% against measured oxides. That one was 1.6 to 1.8 times too high for five of nine films with much La or Zr, and only 0.4 to 0.6 of the four highest measured constants, those of Nb₂O₅, SrTa₂O₆, LaLuO₃ and a bismuth borate.", "electronic_dielectric_constant": 4.14, "static_dielectric_constant": 16.4, "mean_born_charges_e": {"Hf": 4.9, "O": -2.39, "Si": 3.7, "Ta": 5.49, "Zr": 5.25}}, "run_times": ["r²SCAN+rVV10 relaxation, perturbation theory with a field and Allen–Feldman sums in our DFT code (100 atoms): 887 s on 16 vCPUs (AMD EPYC)."]}